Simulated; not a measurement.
{"material": "amorphous Si₇₀Ge₁₆Al₁₄ oxide", "family": "silicate glasses and oxynitrides", "design": {"base": "Si", "second": "Ge", "second_percent": 16, "third": "Al", "third_percent": 14, "fourth": null, "fourth_percent": 0, "nitrogen": 0}, "nominal_atomic_percent": {"Al": 4.78, "Ge": 5.46, "O": 65.87, "Si": 23.89}, "method": "One cell of this glass, which learned potentials quenched from the melt and DFT then relaxed. One cell's values scatter about the glass's. Springs kept the hot anions from pairing. So fast a quench leaves more disorder than a real glass has, and the composition may really crystallise or unmix. VASP then calculated the cells in r²SCAN+rVV10 at one k-point, without spin. A cell counts as relaxed if no force is over 0.15 eV/Å. A learned potential proposes how the ions follow a strain or a field, and directions in which it slides are pinned. That can leave one cell's modulus a fifth too high. The moduli are Voigt's averages, an upper bound. Neighbours are counted within 1.32 times the cation's usual distance to its three nearest anions, and their means are over the cations. The mean bond length averages each kind of bond's median. The formation energy is from the elements' crystals and molecules, whose runs had their own cutoff and k-meshes, with no correction. The electrons' responses are plain r²SCAN's. The spectrum is of independent electrons on a finer mesh, with the empty bands raised by HSE06's shift. Tauc's line is fitted where α is 30,000 to 100,000 per cm, and no gap is given where it ends well below the cells' lowest transitions. The index is at 633 nm, from ε∞ in a finite field, with that spectrum's dispersion.", "check_against_measurements": {"summary": "Against measurements on dense films and bulk glasses of oxides and oxynitrides, this method's mean error, and its root-mean-square error in a change, were: density 1% low and 5% (45 cases); Young's modulus 18% low and 21% (29 cases); index 1% high and 3% (34 cases); dielectric constant κ 3% low and 37% (76 cases); Tauc gap 13% low and 23% (31 cases, and 1 with no value). Over amorphous materials of all sorts, they were 1% high and 2% for 50 bond lengths, and 1% high and 13% for 53 coordination numbers. No formation energy or thermal conductivity was compared.", "properties": {"density": {"bar": "met", "least_change_taken_as_resolved": "12%"}, "Young's modulus": {"bar": "missed, with an error in a change of 21% (23% among films), against a bar of 11% and 64% for predicting no change", "least_change_taken_as_resolved": "26%"}, "refractive index": {"bar": "missed, with an error in a change of 4.1% among films, against a bar of 3.5% and 19% for predicting no change", "least_change_taken_as_resolved": "7%"}, "dielectric constant κ": {"bar": "missed, with an error in a change of 37% (45% among films), against a bar of 15% and 90% for predicting no change", "least_change_taken_as_resolved": "57%"}, "Tauc gap": {"bar": "missed, with an error in a change of 23%, against a bar of 9% and 39% for predicting no change", "least_change_taken_as_resolved": "26%"}, "mean bond length": {"bar": "missed, with an error in a change of 2.7% among films, against a bar of 2% and 22% for predicting no change", "least_change_taken_as_resolved": "4%"}, "mean coordination number": {"bar": "missed, with an error in a change of 13% (15% among films), against a bar of 10% and 69% for predicting no change", "least_change_taken_as_resolved": "17%"}}}, "atoms_in_the_cell": {"Al": 4, "Ge": 5, "O": 64, "Si": 24}, "density_g_per_cm3": 2.529, "youngs_modulus_gpa": 66.483, "mean_coordination": 4.0, "mean_bond_length_angstrom": 1.66, "formation_energy_ev_per_atom": -2.78, "bulk_modulus_gpa": 37.903, "shear_modulus_gpa": 27.525, "failures": [], "structure_from_the_learned_potential": {"cubic_cell_side_angstrom": 11.298, "positions_angstrom": {"Al": [[1.282, 2.757, 2.052], [9.973, 2.853, 2.689], [4.063, 9.395, 5.031], [4.887, 0.571, 4.799]], "Ge": [[2.983, 6.708, 3.895], [0.084, 5.663, 3.48], [4.399, 5.025, 9.331], [10.273, 0.764, 0.525], [0.046, 7.056, 6.576]], "O": [[0.675, 4.564, 9.277], [2.087, 3.06, 0.571], [11.023, 2.082, 1.419], [5.6, 6.21, 9.676], [7.175, 7.615, 11.048], [2.137, 1.623, 3.03], [0.889, 7.246, 9.915], [2.999, 5.505, 10.256], [6.682, 1.546, 10.95], [11.213, 5.984, 5.181], [5.292, 1.183, 8.806], [0.808, 5.786, 0.452], [4.928, 8.549, 6.275], [8.172, 8.403, 2.021], [11.061, 0.118, 5.894], [1.297, 10.425, 3.011], [10.051, 1.623, 3.879], [7.446, 9.175, 5.95], [2.97, 5.554, 5.216], [7.272, 4.946, 0.123], [7.009, 5.872, 2.487], [1.786, 3.907, 6.952], [1.591, 6.318, 2.922], [0.365, 8.783, 6.408], [9.51, 2.352, 6.329], [5.143, 2.071, 4.101], [0.191, 3.924, 3.032], [7.585, 3.073, 4.723], [0.395, 2.066, 8.292], [4.435, 6.476, 2.962], [9.914, 6.34, 2.804], [6.403, 7.226, 4.596], [9.526, 9.881, 7.392], [7.359, 11.136, 7.843], [5.678, 9.053, 1.561], [1.539, 0.858, 10.378], [1.56, 6.501, 7.289], [3.708, 10.889, 2.152], [7.067, 6.928, 7.116], [5.381, 10.249, 3.996], [8.322, 4.638, 6.843], [8.896, 3.952, 1.987], [7.491, 10.227, 0.117], [5.308, 0.376, 6.399], [10.261, 0.829, 10.09], [10.611, 8.819, 2.849], [4.051, 1.546, 11.036], [5.631, 4.681, 4.408], [3.933, 5.227, 7.654], [6.251, 0.293, 1.942], [10.979, 10.554, 0.91], [6.956, 2.39, 7.179], [8.507, 0.126, 5.457], [6.439, 3.368, 2.267], [10.154, 7.623, 0.522], [1.229, 8.512, 1.047], [2.655, 2.896, 9.262], [9.808, 6.803, 7.362], [0.512, 10.726, 8.327], [8.197, 5.931, 9.21], [5.265, 3.596, 9.854], [2.899, 8.368, 4.321], [8.689, 1.006, 1.198], [3.223, 11.114, 4.724]], "Si": [[2.579, 5.332, 6.756], [7.254, 0.447, 0.682], [0.363, 0.748, 9.245], [1.402, 5.674, 10.208], [11.054, 10.184, 6.98], [6.412, 7.952, 6.043], [5.872, 6.077, 3.617], [2.575, 2.091, 10.697], [7.067, 6.153, 10.351], [1.344, 3.357, 8.399], [5.241, 10.397, 2.351], [5.339, 2.011, 10.173], [6.24, 0.97, 7.541], [0.428, 9.6, 1.972], [8.178, 10.388, 6.67], [7.442, 4.52, 1.671], [6.183, 3.248, 3.879], [0.425, 7.383, 0.189], [9.643, 7.766, 2.076], [7.131, 8.791, 0.826], [9.834, 1.073, 5.353], [8.086, 3.14, 6.287], [2.552, 0.097, 3.21], [8.364, 6.074, 7.604]]}}, "structure_relaxed_by_dft": {"cubic_cell_side_angstrom": 11.251, "positions_angstrom": {"Al": [[1.282, 2.775, 2.042], [9.922, 2.81, 2.634], [4.024, 9.362, 5.039], [4.856, 0.583, 4.808]], "Ge": [[2.954, 6.687, 3.825], [0.051, 5.619, 3.492], [4.377, 5.016, 9.27], [10.248, 0.739, 0.513], [0.079, 7.013, 6.562]], "O": [[0.65, 4.538, 9.2], [2.099, 3.085, 0.57], [11.005, 2.072, 1.375], [5.57, 6.21, 9.623], [7.151, 7.601, 11.011], [2.121, 1.65, 3.043], [0.823, 7.224, 9.877], [2.965, 5.516, 10.158], [6.675, 1.581, 10.947], [11.2, 5.892, 5.206], [5.305, 1.173, 8.8], [0.787, 5.727, 0.439], [4.879, 8.528, 6.293], [8.104, 8.392, 2.057], [11.058, 0.109, 5.846], [1.269, 10.403, 3.021], [10.02, 1.578, 3.816], [7.407, 9.131, 5.923], [2.971, 5.544, 5.158], [7.23, 4.929, 0.102], [6.982, 5.86, 2.465], [1.797, 3.87, 6.886], [1.533, 6.301, 2.892], [0.424, 8.732, 6.349], [9.51, 2.339, 6.27], [5.11, 2.073, 4.097], [0.168, 3.891, 3.022], [7.562, 3.068, 4.694], [0.395, 2.037, 8.237], [4.387, 6.415, 2.866], [9.804, 6.311, 2.891], [6.284, 7.246, 4.541], [9.528, 9.809, 7.33], [7.371, 11.081, 7.825], [5.625, 9.03, 1.548], [1.52, 0.865, 10.356], [1.594, 6.46, 7.276], [3.677, 10.865, 2.174], [7.031, 6.869, 7.039], [5.343, 10.213, 4.008], [8.329, 4.618, 6.805], [8.868, 3.94, 1.948], [7.472, 10.208, 0.136], [5.305, 0.376, 6.395], [10.208, 0.78, 10.027], [10.555, 8.773, 2.892], [4.036, 1.531, 11.005], [5.603, 4.68, 4.385], [3.961, 5.173, 7.576], [6.231, 0.303, 1.972], [10.914, 10.468, 0.91], [6.966, 2.378, 7.161], [8.493, 0.112, 5.425], [6.404, 3.359, 2.247], [10.082, 7.553, 0.584], [1.213, 8.448, 1.077], [2.648, 2.885, 9.212], [9.776, 6.803, 7.324], [0.554, 10.659, 8.28], [8.169, 5.928, 9.161], [5.233, 3.595, 9.834], [2.896, 8.347, 4.262], [8.679, 1.021, 1.228], [3.191, 11.079, 4.743]], "Si": [[2.595, 5.293, 6.697], [7.237, 0.471, 0.717], [0.368, 0.726, 9.196], [1.363, 5.655, 10.136], [11.055, 10.126, 6.926], [6.354, 7.923, 6.013], [5.819, 6.066, 3.569], [2.567, 2.096, 10.658], [7.036, 6.148, 10.298], [1.338, 3.332, 8.334], [5.206, 10.364, 2.363], [5.328, 2.015, 10.158], [6.248, 0.962, 7.532], [0.415, 9.542, 1.999], [8.168, 10.326, 6.637], [7.412, 4.507, 1.647], [6.153, 3.245, 3.862], [0.396, 7.328, 0.213], [9.565, 7.728, 2.133], [7.089, 8.772, 0.838], [9.824, 1.052, 5.3], [8.084, 3.124, 6.252], [2.519, 0.122, 3.231], [8.341, 6.057, 7.556]]}}, "run_times": ["melt and quench on the learned potential PET-MAD-S 1.6 (with VASP's single points, to correct its pressure), 5 runs (97 to 102 atoms): 5,063 to 6,863 s each on 4 vCPUs (AMD EPYC, Intel Xeon).", "r²SCAN+rVV10 relaxation in VASP, 6 runs (97 to 102 atoms): 349 to 4,065 s each on 16 vCPUs (AMD EPYC, Intel Xeon).", "r²SCAN response to a field in VASP, 4 runs (100 to 102 atoms): 1,406 to 2,825 s each on 16 vCPUs (AMD EPYC).", "r²SCAN response to a field in VASP (again, by damped steps, as the Born charges had missed their sum rule), 3 runs (100 to 102 atoms): 1,968 to 4,938 s each on 16 vCPUs (AMD EPYC).", "r²SCAN+rVV10 force constants in VASP, 4 runs (100 to 102 atoms): 821 to 1,468 s each on 16 vCPUs (AMD EPYC, Intel Xeon).", "r²SCAN+rVV10 elastic constants in VASP, 6 runs (97 to 102 atoms): 1,669 to 3,963 s each on 16 vCPUs (AMD EPYC, Intel Xeon).", "HSE06 levels in VASP, 4 runs (100 to 102 atoms): 147 to 280 s each on 16 vCPUs (AMD EPYC, Intel Xeon).", "r²SCAN optical spectrum in VASP, 4 runs (100 to 102 atoms): 451 to 930 s each on 16 vCPUs (AMD EPYC, Intel Xeon).", "melt and quench on the learned potential PET-MAD-S 1.6 (102 atoms): 5,302 s on 4 vCPUs (AMD EPYC)."]}